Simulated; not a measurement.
{"series": "Pt adatoms on monolayer MoS₂, under strain", "what_changes": "the biaxial strain", "about": "These values are gathered from the members' own records, and the series may have further members that aren't given here. A pair of members is compared in the methods that have both. The methods disagree on it if two put it in opposite orders, each by more than any stated margin, and it's otherwise too close to tell if one is within that margin. Signs are counted likewise. A percentage is null where the mean size is within the margin. Agreement between methods doesn't show that they're right.", "quantities": [{"quantity": "barrier for hopping, in the easiest direction, in eV", "methods_and_checks": ["Plane-wave PAW in the DFT code. Sites and paths were searched on a learned potential that was corrected to each member's first method, and were converged in every semilocal one, while any hybrid's values are single points. A barrier for hopping is the highest saddle on the lowest route that was found from the adatom's lowest site to a copy of it, less that site's energy. On flat faces, mostly of metals, r²SCAN+rVV10's barriers have a median error of 26% against 87 measurements, which misses our mark of 20%. Only 9 of them weren't on metals."], "members": [{"member": "no strain", "r²SCAN+rVV10": 0.653, "rev-vdW-DF2": 0.589, "PBEsol": 0.698, "HSE06": 0.633}, {"member": "1.5% of biaxial tension", "r²SCAN+rVV10": 0.681, "rev-vdW-DF2": 0.629, "PBEsol": 0.728, "HSE06": 0.669}, {"member": "3% of biaxial tension", "r²SCAN+rVV10": 0.669, "rev-vdW-DF2": 0.65, "PBEsol": 0.694, "HSE06": 0.662}], "agreement": {"margin": 0.02, "all methods": {"on_each_member's_sign": {"agree": 3, "disagree": 0}, "on_each_pair's_order": {"agree": 1, "disagree": 1, "too_close_to_tell": 1}}, "rev-vdW-DF2 against r²SCAN+rVV10": {"on_each_member's_sign": {"agree": 3, "disagree": 0}, "on_each_pair's_order": {"agree": 1, "disagree": 0, "too_close_to_tell": 2}, "mean_difference": -0.045, "mean_absolute_difference_as_percent_of_the_mean_size": 6.7, "mean_absolute_difference_in_changes_between_members_as_percent_of_their_mean_size": null}, "PBEsol against r²SCAN+rVV10": {"on_each_member's_sign": {"agree": 3, "disagree": 0}, "on_each_pair's_order": {"agree": 1, "disagree": 0, "too_close_to_tell": 2}, "mean_difference": 0.039, "mean_absolute_difference_as_percent_of_the_mean_size": 5.8, "mean_absolute_difference_in_changes_between_members_as_percent_of_their_mean_size": null}, "HSE06 against r²SCAN+rVV10": {"on_each_member's_sign": {"agree": 3, "disagree": 0}, "on_each_pair's_order": {"agree": 1, "disagree": 0, "too_close_to_tell": 2}, "mean_difference": -0.013, "mean_absolute_difference_as_percent_of_the_mean_size": 1.9, "mean_absolute_difference_in_changes_between_members_as_percent_of_their_mean_size": null}}}, {"quantity": "adsorption energy, in eV", "methods_and_checks": ["Plane-wave PAW in the DFT code. Sites and paths were searched on a learned potential that was corrected to each member's first method, and were converged in every semilocal one, while any hybrid's values are single points. An adsorption energy is from the clean slab and the free atom, and is negative where the atom binds. Against 26 measured adsorption energies of metal atoms, nearly all on metals, r²SCAN+rVV10's median error is 26% (0.53 eV; always guessing the measured median gives 15%), and it binds too strongly in 21. That misses our mark of 10%."], "members": [{"member": "no strain", "r²SCAN+rVV10": -3.106, "rev-vdW-DF2": -3.079, "PBEsol": -3.607, "HSE06+D3(BJ)": -2.999}, {"member": "1.5% of biaxial tension", "r²SCAN+rVV10": -3.218, "rev-vdW-DF2": -3.188, "PBEsol": -3.715, "HSE06+D3(BJ)": -3.098}, {"member": "3% of biaxial tension", "r²SCAN+rVV10": -3.325, "rev-vdW-DF2": -3.292, "PBEsol": -3.819, "HSE06+D3(BJ)": -3.189}], "agreement": {"margin": 0.02, "all methods": {"on_each_member's_sign": {"agree": 3, "disagree": 0}, "on_each_pair's_order": {"agree": 3, "disagree": 0}}, "rev-vdW-DF2 against r²SCAN+rVV10": {"on_each_member's_sign": {"agree": 3, "disagree": 0}, "on_each_pair's_order": {"agree": 3, "disagree": 0}, "mean_difference": 0.03, "mean_absolute_difference_as_percent_of_the_mean_size": 0.9, "mean_absolute_difference_in_changes_between_members_as_percent_of_their_mean_size": 2.7}, "PBEsol against r²SCAN+rVV10": {"on_each_member's_sign": {"agree": 3, "disagree": 0}, "on_each_pair's_order": {"agree": 3, "disagree": 0}, "mean_difference": -0.497, "mean_absolute_difference_as_percent_of_the_mean_size": 15.5, "mean_absolute_difference_in_changes_between_members_as_percent_of_their_mean_size": 3.2}, "HSE06+D3(BJ) against r²SCAN+rVV10": {"on_each_member's_sign": {"agree": 3, "disagree": 0}, "on_each_pair's_order": {"agree": 3, "disagree": 0}, "mean_difference": 0.121, "mean_absolute_difference_as_percent_of_the_mean_size": 3.8, "mean_absolute_difference_in_changes_between_members_as_percent_of_their_mean_size": 13.2}}}]}